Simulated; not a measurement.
{"material": "amorphous Si₀.₉Hf₀.₁O₂ on monolayer MoTe₂", "family": "amorphous insulators on monolayer channels", "design": {"channel": "MoTe2", "host": "Si", "guest": "Hf", "share": 0.1, "nitrogen": 0}, "what": "one periodic stack of amorphous Si₀.₉Hf₀.₁O₂ and monolayer MoTe₂, with two interfaces", "formula": "Hf5Mo12H8O108Si47Te24", "method": "A stack is periodic, with one perfect trigonal prismatic sheet of 12 formula units between the two faces of a film of the insulator. The film was melted and quenched alone by the learned potential PET-MAD, with every mass set to 25 u, and four hydrogens on each face, which extra anions balance (two H₂O in an oxide). Restraints kept it within 21 Å, the anions apart, and each hydrogen on an anion near its face. That potential, with D3's dispersion, laid the sheet on the film and set the stack's height. Then r²SCAN+rVV10 relaxed its atoms for up to about eight steps at Γ, and r²SCAN at one other k-point lined up the sheet and the film's middle by the potentials at their atoms. The insulator's edges are medians over 6 cells of the glass alone, which PET-MAD quenched and r²SCAN relaxed. They are from PBE0 with 1/ε∞ of exact exchange, in one snapshot of PET-MAD's zero-point and 300 K vibrations. The sheet is cut from the 2H crystal, as r²SCAN+rVV10 relaxes that. Its edges are the free sheet's in HSE06, each moved as spin–orbit coupling moves r²SCAN's. The code is our DFT code, but for the crystal, the spin–orbit shifts and the glass's ε∞, which are VASP's.", "check_against_measurements": {"summary": "This method failed its check, against 20 barriers for holes by photoemission on MoS₂ and WS₂ of one or more layers. A change of insulator was 1.31 eV off (root mean square), where 0.5 was allowed and predicting no change gives 1.28. The values were 1.0 eV off, and the worst, one each of TiO₂ and ZnO, 2.5 eV. Three changes of channel on silica were 0.95 eV off, against 0.57. Six conduction edges by internal photoemission were from 0.4 eV too low to 1.4 eV too high. These figures are from before hydrogen was tethered to the anions in the melt. The channel's gap, which the barrier for electrons subtracts, is unchecked, as are the density, the permittivity and the bonds.", "properties": {}}, "caveats": ["The barriers rest on the dipoles of the film's faces, which the potential and the assumed amount of hydrogen set, and the standard errors leave that out. The potential feels no long-range field, and nothing keeps a film unpolarised. So a stack's barriers are for the film's middle, between faces whose own can differ by 2 eV. An insulator that is grown on a sheet may meet it quite differently, and its screening of the sheet's gap isn't included.", "A stack has a gap if r²SCAN gives it over 0.3 eV at its one k-point. The others are averaged in, and the mean is unsound if they are the majority.", "By our own rule, a cell is partly crystallised if its cations' strongest Bragg peak is over half a perfect crystal's. Glassy ones have 0.15 to 0.4 of it, and some lie between.", "The hybrid's gaps of these glasses can miss those of real films by about 2 eV either way. Silica's is 9.9 eV against a measured 8.9 (Afanas'ev and Stesmans, 2000).", "The quick quench leaves defects in some films, such as molecules of water, or silicon with under four anions."], "against_photoemission": "This very pair wasn't compared. In the check's SiO₂ on multilayer MoTe₂, the insulator's conduction edge over the channel's valence edge is 0.28 eV below one group's measured value. This design may miss by another amount.", "this_stack": {"electron_barrier_ev": 2.001, "hole_barrier_ev": 5.758, "r2scan_gap_at_one_k_point_ev": 1.514}, "mean_of_all_stacks": {"electron_barrier_ev": 2.294, "hole_barrier_ev": 5.465, "percent_with_a_gap": 100.0}, "partly_crystallised": false, "strongest_bragg_peak_of_the_cations": 0.159, "closest_pair_across_without_hydrogen": {"atoms": "Te–O", "angstrom": 3.15}, "hydrogens_on_no_anion": 0, "quench_ps": 13.8, "structure_from_learned_potential": {"lattice_angstrom": [[12.271, 0.0, 0.0], [-6.135, 10.627, 0.0], [0.0, 0.0, 28.186]], "sites_fractional": [["Mo", 0.156, 0.6651, 0.06], ["Te", 0.8223, 0.3306, 0.9984], ["Te", 0.8232, 0.3316, 0.1246], ["Mo", 0.3243, 0.999, 0.0605], ["Te", 0.9887, 0.6655, 0.9968], ["Te", 0.9904, 0.6655, 0.1244], ["Mo", 0.1567, 0.1647, 0.0603], ["Te", 0.8232, 0.8325, 0.9971], ["Te", 0.8217, 0.8308, 0.1244], ["Mo", 0.3222, 0.4978, 0.0587], ["Te", 0.9905, 0.1657, 0.9974], ["Te", 0.9909, 0.1657, 0.1247], ["Mo", 0.4902, 0.8312, 0.0595], ["Te", 0.1541, 0.4975, 0.9957], ["Te", 0.1579, 0.5, 0.1233], ["Mo", 0.4919, 0.3318, 0.0593], ["Te", 0.1572, 0.9982, 0.9971], ["Te", 0.1565, 0.9982, 0.1242], ["Mo", 0.6564, 0.665, 0.06], ["Te", 0.3233, 0.33, 0.9956], ["Te", 0.3256, 0.3325, 0.1219], ["Mo", 0.8236, 0.9988, 0.061], ["Te", 0.4905, 0.6647, 0.9952], ["Te", 0.4876, 0.6629, 0.1226], ["Mo", 0.6555, 0.1637, 0.0611], ["Te", 0.323, 0.8319, 0.9963], ["Te", 0.3239, 0.8311, 0.1235], ["Mo", 0.8233, 0.4993, 0.0612], ["Te", 0.4905, 0.1639, 0.9961], ["Te", 0.4902, 0.166, 0.1242], ["Mo", 0.9891, 0.8317, 0.0608], ["Te", 0.6584, 0.4991, 0.9961], ["Te", 0.6561, 0.4988, 0.1241], ["Mo", 0.9907, 0.3323, 0.0609], ["Te", 0.6582, 0.999, 0.9965], ["Te", 0.6555, 0.9963, 0.1244], ["O", 0.8127, 0.8267, 0.8416], ["O", 0.4646, 0.7953, 0.5871], ["O", 0.7405, 0.1155, 0.3155], ["O", 0.0484, 0.3775, 0.2618], ["O", 0.6978, 0.364, 0.7107], ["O", 0.1554, 0.189, 0.3778], ["O", 0.9594, 0.132, 0.2867], ["Si", 0.7476, 0.682, 0.4379], ["Si", 0.1802, 0.8777, 0.5485], ["O", 0.2636, 0.6014, 0.4365], ["O", 0.546, 0.6212, 0.5823], ["Si", 0.1818, 0.6352, 0.3071], ["O", 0.4594, 0.2649, 0.857], ["Si", 0.6049, 0.9948, 0.7954], ["Si", 0.2873, 0.552, 0.3871], ["O", 0.1614, 0.6883, 0.643], ["O", 0.702, 0.8592, 0.5646], ["Si", 0.4983, 0.7159, 0.7912], ["O", 0.8984, 0.4721, 0.8908], ["O", 0.0604, 0.3558, 0.4977], ["Hf", 0.5358, 0.5426, 0.521], ["Si", 0.3556, 0.1347, 0.738], ["O", 0.5473, 0.8516, 0.8156], ["Si", 0.8293, 0.05, 0.3152], ["O", 0.3975, 0.5621, 0.4984], ["O", 0.7441, 0.4791, 0.6336], ["O", 0.9238, 0.1381, 0.7972], ["O", 0.4962, 0.2445, 0.7626], ["O", 0.9286, 0.553, 0.8046], ["Si", 0.2886, 0.5516, 0.7323], ["O", 0.6778, 0.0804, 0.8411], ["O", 0.2651, 0.8318, 0.7184], ["O", 0.2557, 0.5933, 0.2685], ["Si", 0.7831, 0.3873, 0.6629], ["Si", 0.5799, 0.7636, 0.5947], ["O", 0.9865, 0.8558, 0.9049], ["O", 0.0893, 0.1691, 0.6479], ["O", 0.2407, 0.0811, 0.4309], ["O", 0.7238, 0.3905, 0.4683], ["Hf", 0.7197, 0.6602, 0.8142], ["O", 0.7749, 0.973, 0.458], ["O", 0.4271, 0.6296, 0.3643], ["O", 0.5849, 0.7481, 0.227], ["Si", 0.5642, 0.3226, 0.8201], ["Si", 0.0061, 0.8643, 0.6226], ["Si", 0.1454, 0.1375, 0.4317], ["O", 0.1775, 0.2323, 0.4769], ["Si", 0.0935, 0.2502, 0.5179], ["O", 0.6285, 0.6181, 0.3997], ["O", 0.1024, 0.729, 0.5556], ["Si", 0.1588, 0.95, 0.8157], ["O", 0.3467, 0.6342, 0.7806], ["Si", 0.8395, 0.5795, 0.5946], ["O", 0.2295, 0.3663, 0.3046], ["Si", 0.0127, 0.4302, 0.5316], ["Hf", 0.8546, 0.131, 0.8595], ["O", 0.2609, 0.4219, 0.2154], ["Si", 0.2019, 0.441, 0.2639], ["O", 0.3658, 0.6446, 0.6879], ["Si", 0.9425, 0.9267, 0.8665], ["O", 0.862, 0.1216, 0.6257], ["O", 0.564, 0.1772, 0.4983], ["O", 0.7445, 0.2576, 0.6343], ["O", 0.5185, 0.3752, 0.5058], ["O", 0.5482, 0.6367, 0.8193], ["O", 0.0569, 0.9936, 0.8278], ["O", 0.9263, 0.4418, 0.6813], ["O", 0.2735, 0.4159, 0.3937], ["O", 0.5927, 0.0217, 0.431], ["O", 0.9507, 0.4989, 0.5003], ["O", 0.4022, 0.0654, 0.7011], ["O", 0.3788, 0.9847, 0.4586], ["Si", 0.1632, 0.3083, 0.6251], ["O", 0.729, 0.1188, 0.5554], ["Si", 0.506, 0.7702, 0.691], ["Si", 0.0964, 0.6267, 0.5925], ["O", 0.1119, 0.9352, 0.581], ["O", 0.3688, 0.0274, 0.3445], ["O", 0.4933, 0.7787, 0.4534], ["O", 0.3177, 0.4352, 0.7327], ["O", 0.3024, 0.2158, 0.7127], ["Si", 0.7573, 0.255, 0.3139], ["O", 0.758, 0.5658, 0.8607], ["Si", 0.5351, 0.8779, 0.41], ["O", 0.2413, 0.9642, 0.8632], ["O", 0.8954, 0.0392, 0.7082], ["O", 0.1378, 0.4944, 0.729], ["Si", 0.4077, 0.8501, 0.5484], ["O", 0.4144, 0.8523, 0.3782], ["Si", 0.8629, 0.9615, 0.4181], ["O", 0.7509, 0.9205, 0.286], ["O", 0.7846, 0.5511, 0.5407], ["O", 0.8621, 0.0249, 0.3681], ["O", 0.9119, 0.0267, 0.8918], ["O", 0.2016, 0.8572, 0.4009], ["O", 0.1319, 0.5354, 0.5634], ["O", 0.5101, 0.2614, 0.4231], ["O", 0.1835, 0.5583, 0.3534], ["O", 0.3827, 0.3015, 0.3411], ["Si", 0.8638, 0.1211, 0.7451], ["O", 0.5101, 0.4175, 0.6962], ["O", 0.4796, 0.9904, 0.772], ["Hf", 0.4685, 0.2083, 0.3587], ["O", 0.9675, 0.1184, 0.5303], ["O", 0.0347, 0.5708, 0.2897], ["O", 0.256, 0.0407, 0.7752], ["O", 0.0941, 0.3801, 0.6486], ["Si", 0.5784, 0.6919, 0.3655], ["Si", 0.8136, 0.208, 0.5976], ["O", 0.6041, 0.7833, 0.651], ["O", 0.0297, 0.6665, 0.7234], ["O", 0.6254, 0.6857, 0.3128], ["Si", 0.9416, 0.0667, 0.6535], ["Si", 0.6899, 0.7783, 0.2679], ["Si", 0.8229, 0.4843, 0.8454], ["O", 0.3247, 0.9156, 0.564], ["O", 0.568, 0.7538, 0.7394], ["O", 0.0039, 0.029, 0.439], ["Si", 0.5206, 0.0415, 0.4765], ["O", 0.0874, 0.8528, 0.6664], ["Si", 0.5889, 0.3827, 0.7321], ["O", 0.7107, 0.0476, 0.7524], ["O", 0.8335, 0.8174, 0.4138], ["Si", 0.2391, 0.9531, 0.4458], ["O", 0.3182, 0.7325, 0.5143], ["O", 0.3081, 0.3691, 0.6436], ["O", 0.7925, 0.7505, 0.2424], ["O", 0.1696, 0.3066, 0.5679], ["Si", 0.411, 0.9435, 0.7202], ["Si", 0.367, 0.6656, 0.4775], ["O", 0.6324, 0.2552, 0.3297], ["O", 0.2385, 0.7831, 0.3158], ["O", 0.9322, 0.9393, 0.6332], ["O", 0.159, 0.9012, 0.4938], ["O", 0.8463, 0.6894, 0.7642], ["Hf", 0.7846, 0.01, 0.526], ["Si", 0.9718, 0.6804, 0.7728], ["O", 0.84, 0.6238, 0.4505], ["O", 0.8138, 0.3345, 0.2622], ["O", 0.706, 0.3444, 0.8296], ["Si", 0.1372, 0.761, 0.6873], ["O", 0.9315, 0.2616, 0.722], ["Si", 0.9531, 0.4179, 0.2871], ["Si", 0.0229, 0.3935, 0.6956], ["O", 0.5269, 0.9539, 0.5181], ["O", 0.947, 0.5422, 0.5995], ["Si", 0.357, 0.3608, 0.6957], ["O", 0.6128, 0.4551, 0.7835], ["O", 0.0828, 0.8036, 0.8001], ["O", 0.4903, 0.8948, 0.6901], ["O", 0.8954, 0.3532, 0.3392], ["O", 0.6776, 0.6747, 0.4873], ["O", 0.8925, 0.7248, 0.6079], ["Si", 0.2625, 0.3173, 0.3532], ["O", 0.9474, 0.2871, 0.8926], ["Si", 0.8319, 0.5205, 0.4897], ["O", 0.9223, 0.3291, 0.5706], ["O", 0.6236, 0.84, 0.3789], ["Si", 0.3066, 0.8816, 0.3599], ["Si", 0.574, 0.3031, 0.4749], ["H", 0.4999, 0.717, 0.2376], ["H", 0.2893, 0.362, 0.2182], ["H", 0.866, 0.7691, 0.2606], ["H", 0.9841, 0.2151, 0.275], ["H", 0.8485, 0.4409, 0.9194], ["H", 0.3107, 0.0495, 0.8679], ["H", 0.9471, 0.3662, 0.89], ["H", 0.0744, 0.8799, 0.9025]]}, "structure_after_r2scan": {"lattice_angstrom": [[12.271, 0.0, 0.0], [-6.135, 10.627, 0.0], [0.0, 0.0, 28.186]], "sites_fractional": [["Mo", 0.0802, 0.6445, 0.0593], ["Te", 0.7534, 0.3181, 0.9984], ["Te", 0.7523, 0.3173, 0.1202], ["Mo", 0.2546, 0.9914, 0.0588], ["Te", 0.9205, 0.6516, 0.9943], ["Te", 0.9197, 0.6513, 0.1241], ["Mo", 0.0784, 0.1438, 0.058], ["Te", 0.7543, 0.818, 0.9964], ["Te", 0.7524, 0.8175, 0.1196], ["Mo", 0.2538, 0.4905, 0.058], ["Te", 0.918, 0.1524, 0.994], ["Te", 0.9191, 0.1503, 0.1237], ["Mo", 0.4257, 0.8173, 0.058], ["Te", 0.0868, 0.4848, 0.9941], ["Te", 0.0887, 0.4844, 0.124], ["Mo", 0.4288, 0.317, 0.0571], ["Te", 0.0881, 0.9855, 0.9947], ["Te", 0.0865, 0.9848, 0.1235], ["Mo", 0.5803, 0.6447, 0.0578], ["Te", 0.2531, 0.3167, 0.9959], ["Te", 0.2544, 0.3149, 0.117], ["Mo", 0.7525, 0.9902, 0.0584], ["Te", 0.4197, 0.6507, 0.9928], ["Te", 0.4198, 0.651, 0.1227], ["Mo", 0.5792, 0.143, 0.0582], ["Te", 0.2516, 0.8169, 0.997], ["Te", 0.2542, 0.8181, 0.1203], ["Mo", 0.753, 0.4919, 0.059], ["Te", 0.4198, 0.149, 0.9925], ["Te", 0.4215, 0.152, 0.1233], ["Mo", 0.9262, 0.8178, 0.0588], ["Te", 0.5883, 0.4851, 0.9926], ["Te", 0.5853, 0.4845, 0.1232], ["Mo", 0.927, 0.3185, 0.0593], ["Te", 0.5865, 0.9834, 0.993], ["Te", 0.5857, 0.9831, 0.1233], ["O", 0.8245, 0.8397, 0.8361], ["O", 0.4837, 0.7978, 0.5876], ["O", 0.753, 0.1125, 0.3146], ["O", 0.0659, 0.3795, 0.2637], ["O", 0.7134, 0.3673, 0.7108], ["O", 0.1709, 0.1902, 0.378], ["O", 0.9757, 0.1326, 0.2882], ["Si", 0.7612, 0.6849, 0.438], ["Si", 0.1995, 0.8823, 0.5509], ["O", 0.2778, 0.5984, 0.4398], ["O", 0.5682, 0.6253, 0.5838], ["Si", 0.1927, 0.6353, 0.3105], ["O", 0.4692, 0.2755, 0.8552], ["Si", 0.6233, 0.0003, 0.7961], ["Si", 0.299, 0.5512, 0.3893], ["O", 0.1767, 0.6896, 0.6449], ["O", 0.7213, 0.8638, 0.566], ["Si", 0.5139, 0.7214, 0.792], ["O", 0.904, 0.4702, 0.8938], ["O", 0.0756, 0.3599, 0.4982], ["Hf", 0.5551, 0.5453, 0.5226], ["Si", 0.3721, 0.1394, 0.7383], ["O", 0.5624, 0.8568, 0.8164], ["Si", 0.8437, 0.0491, 0.3151], ["O", 0.4171, 0.5666, 0.5014], ["O", 0.7607, 0.4819, 0.6336], ["O", 0.9382, 0.137, 0.7975], ["O", 0.5124, 0.2504, 0.7622], ["O", 0.9453, 0.5579, 0.808], ["Si", 0.3054, 0.5563, 0.7326], ["O", 0.6998, 0.0881, 0.8406], ["O", 0.2821, 0.8364, 0.7194], ["O", 0.2718, 0.5981, 0.2734], ["Si", 0.7991, 0.39, 0.6634], ["Si", 0.5995, 0.7671, 0.5959], ["O", 0.9828, 0.8382, 0.8966], ["O", 0.1055, 0.1716, 0.6479], ["O", 0.2566, 0.0853, 0.4333], ["O", 0.7418, 0.3925, 0.4686], ["Hf", 0.7363, 0.6675, 0.8139], ["O", 0.7893, 0.9749, 0.459], ["O", 0.4384, 0.631, 0.3665], ["O", 0.5816, 0.7585, 0.2311], ["Si", 0.5782, 0.3321, 0.8203], ["Si", 0.0225, 0.8664, 0.6243], ["Si", 0.1603, 0.1406, 0.4321], ["O", 0.1917, 0.2355, 0.4773], ["Si", 0.1081, 0.2538, 0.5182], ["O", 0.6422, 0.6212, 0.4001], ["O", 0.1219, 0.7336, 0.5576], ["Si", 0.1761, 0.9547, 0.8162], ["O", 0.3624, 0.6396, 0.7806], ["Si", 0.8559, 0.5828, 0.5949], ["O", 0.2457, 0.369, 0.3052], ["Si", 0.0288, 0.4349, 0.5322], ["Hf", 0.8769, 0.1406, 0.8606], ["O", 0.2861, 0.4468, 0.2161], ["Si", 0.2202, 0.4473, 0.2648], ["O", 0.3817, 0.6493, 0.688], ["Si", 0.9556, 0.9306, 0.863], ["O", 0.879, 0.1246, 0.6252], ["O", 0.5813, 0.1799, 0.4992], ["O", 0.7603, 0.2599, 0.6349], ["O", 0.5366, 0.3785, 0.5049], ["O", 0.5629, 0.6397, 0.8183], ["O", 0.0736, 0.9984, 0.8257], ["O", 0.9424, 0.4444, 0.6815], ["O", 0.2874, 0.4157, 0.3948], ["O", 0.6073, 0.0229, 0.4314], ["O", 0.9681, 0.505, 0.501], ["O", 0.4192, 0.0705, 0.7011], ["O", 0.3948, 0.9879, 0.4605], ["Si", 0.1788, 0.3113, 0.6255], ["O", 0.7441, 0.123, 0.5558], ["Si", 0.5217, 0.7756, 0.6915], ["Si", 0.1136, 0.6297, 0.5941], ["O", 0.1316, 0.9394, 0.5839], ["O", 0.383, 0.0285, 0.3473], ["O", 0.5092, 0.7797, 0.4547], ["O", 0.3357, 0.4407, 0.7325], ["O", 0.3195, 0.2208, 0.7125], ["Si", 0.7718, 0.2529, 0.3132], ["O", 0.7714, 0.573, 0.8607], ["Si", 0.5483, 0.8781, 0.4109], ["O", 0.2579, 0.9695, 0.8634], ["O", 0.9112, 0.042, 0.7083], ["O", 0.1542, 0.4971, 0.7292], ["Si", 0.4264, 0.8536, 0.5495], ["O", 0.4248, 0.8511, 0.3809], ["Si", 0.8775, 0.9646, 0.4186], ["O", 0.7708, 0.9178, 0.2873], ["O", 0.7998, 0.5534, 0.541], ["O", 0.8748, 0.0279, 0.3692], ["O", 0.9357, 0.0346, 0.8906], ["O", 0.2147, 0.8597, 0.4039], ["O", 0.1479, 0.5382, 0.5645], ["O", 0.5287, 0.2608, 0.423], ["O", 0.1939, 0.5596, 0.3575], ["O", 0.3991, 0.304, 0.3426], ["Si", 0.8791, 0.1227, 0.7457], ["O", 0.5271, 0.4219, 0.6951], ["O", 0.498, 0.9962, 0.7722], ["Hf", 0.485, 0.2101, 0.3583], ["O", 0.9816, 0.1224, 0.5305], ["O", 0.0465, 0.5693, 0.2924], ["O", 0.2733, 0.0445, 0.775], ["O", 0.1088, 0.3819, 0.649], ["Si", 0.5896, 0.6927, 0.3653], ["Si", 0.8296, 0.2113, 0.5981], ["O", 0.6216, 0.7879, 0.6522], ["O", 0.0471, 0.6658, 0.7257], ["O", 0.6324, 0.6838, 0.3126], ["Si", 0.9577, 0.0694, 0.6539], ["Si", 0.6927, 0.7769, 0.2669], ["Si", 0.8358, 0.489, 0.8479], ["O", 0.3443, 0.9197, 0.5658], ["O", 0.5832, 0.7606, 0.7399], ["O", 0.0187, 0.0317, 0.4395], ["Si", 0.5374, 0.0443, 0.4771], ["O", 0.0997, 0.8512, 0.6685], ["Si", 0.6049, 0.3876, 0.7319], ["O", 0.7259, 0.0496, 0.7519], ["O", 0.8478, 0.8205, 0.4146], ["Si", 0.2553, 0.9576, 0.4481], ["O", 0.3355, 0.736, 0.5158], ["O", 0.3241, 0.3728, 0.6435], ["O", 0.7839, 0.7407, 0.2377], ["O", 0.1843, 0.3097, 0.5682], ["Si", 0.4281, 0.9491, 0.7208], ["Si", 0.3838, 0.6673, 0.4794], ["O", 0.6468, 0.2536, 0.3293], ["O", 0.2474, 0.7833, 0.3192], ["O", 0.9485, 0.9415, 0.6339], ["O", 0.1769, 0.907, 0.4966], ["O", 0.8643, 0.6924, 0.7649], ["Hf", 0.799, 0.0134, 0.5267], ["Si", 0.9891, 0.6833, 0.775], ["O", 0.8528, 0.6259, 0.4508], ["O", 0.83, 0.334, 0.2625], ["O", 0.7182, 0.3512, 0.83], ["Si", 0.1525, 0.7619, 0.6896], ["O", 0.9471, 0.2636, 0.7224], ["Si", 0.9681, 0.4168, 0.2882], ["Si", 0.0385, 0.3956, 0.6964], ["O", 0.5451, 0.9568, 0.5187], ["O", 0.9638, 0.5462, 0.5998], ["Si", 0.3742, 0.3656, 0.6956], ["O", 0.6285, 0.4624, 0.7823], ["O", 0.1022, 0.8084, 0.8001], ["O", 0.5056, 0.8999, 0.6896], ["O", 0.9083, 0.3487, 0.3399], ["O", 0.6922, 0.6781, 0.4878], ["O", 0.9092, 0.7283, 0.6077], ["Si", 0.2778, 0.3192, 0.3534], ["O", 0.9815, 0.3073, 0.8822], ["Si", 0.8479, 0.5239, 0.4898], ["O", 0.9374, 0.333, 0.5709], ["O", 0.636, 0.8409, 0.3792], ["Si", 0.3182, 0.8822, 0.3625], ["Si", 0.5918, 0.3049, 0.4748], ["H", 0.4951, 0.7099, 0.2407], ["H", 0.2801, 0.3712, 0.2029], ["H", 0.8717, 0.7835, 0.2457], ["H", 0.0023, 0.2155, 0.2759], ["H", 0.8491, 0.4222, 0.92], ["H", 0.3252, 0.0545, 0.87], ["H", 0.9789, 0.3846, 0.886], ["H", 0.0697, 0.8662, 0.9039]]}, "definitions": "The barrier for holes is the channel's valence edge less the insulator's, and that for electrons is the insulator's conduction edge less the channel's. By our own rule, the glass's valence edge passes over one filled level for every 20 anions, which in oxides usually puts it 0.2 to 0.7 eV under the highest, and with nitrogen can put it further. Its conduction edge passes over up to as many empty levels that are spread over fewer than ten atoms.", "run_times": ["r²SCAN and HSE06 on the channel in our DFT code, 2 runs (3 to 12 atoms): 17 to 235 s each on 16 vCPUs (AMD EPYC, Intel Xeon).", "melt, quench and vibrations of the glass with PET-MAD, 6 runs (114 atoms): 2,569 to 2,647 s each on 4 vCPUs (AMD EPYC).", "r²SCAN relaxation of the glass in our DFT code, 6 runs (114 atoms): 123 to 323 s each on 16 vCPUs (AMD EPYC, Intel Xeon).", "levels of the glass in our DFT code, once with HSE06 and twice with dielectric-dependent PBE0, 6 runs (114 atoms): 223 to 369 s each on 16 vCPUs (AMD EPYC, Intel Xeon).", "melt and quench of the film with PET-MAD, 16 runs (168 atoms): 1,228 to 3,355 s each on 4 vCPUs (AMD EPYC, Intel Xeon).", "relaxation of the sheet on the film with PET-MAD and D3, 16 runs (204 atoms): 530 to 1,029 s each on 4 vCPUs (AMD EPYC, Intel Xeon).", "r²SCAN+rVV10 relaxation of the stack in our DFT code, 16 runs (204 atoms): 97 to 325 s each on 16 vCPUs (AMD EPYC, Intel Xeon)."]}